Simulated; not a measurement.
{"material": "amorphous SiO₂/largely crystalline HfO₂ with an oxide layer of 75% Y and 25% P", "family": "dipole layers between amorphous silica and largely crystalline hafnia", "design": {"dopant": "P", "codopant": "Y", "share": 75}, "added_cations_1e14_per_cm2": {"P": 1.81, "Y": 5.44}, "method": "Learned potentials made this structure. NEP89 quenched the two films, and PET-MAD relaxed them, and then, with every mass set to 25 u, melted the middle of the stack at 5000 K, held it at 3200 K for 4.5 ps, cooled it to 1400 K in 9 ps and then to 100 K, and relaxed it. r²SCAN at 500 eV (PAW, Γ point, dipole correction) then relaxed it for up to 12 steps, towards 0.12 eV/Å. Atoms tagged 0 stayed where the potentials put them, and those tagged 2 moved as one body. The undoped stacks' and crystalline oxides' values were calculated beforehand in the DFT code, with the same PAW files. A threshold shift is the vacuum step of a blank, which is the same stack with a layer of HfO₂, less this stack's. In trials with P alone, no chain of bonds joined the silica to the hafnia in 3 of 16 cells. The shift of such a cell is that of two separate faces with the oxide between them, and not of a bonded gate stack.", "check_against_measurements": "This method missed its check: for six elements, differences between mean shifts were 0.32 V off, where 0.25 was allowed and predicting no change gives 0.44. That supports a large change's direction, and not its size. The other quantities are unchecked. No measured shift was compared for P. Measured with Y alone, in other stacks: −0.14 V for 0.1 nm of its oxide, and −0.22 V for 0.7 nm (Zheng et al., IEEE Transactions on Electron Devices, 2022).", "limits": "There is no silicon channel, gate metal or fixed charge, and the layer was put at the interface by hand. The potentials have no explicit long-range electrostatics. PET-MAD's energies favour large dipoles more than r²SCAN's do, so it probably exaggerates differences between layers. The slab's free faces can set its gap. The melt's height is fixed by an assumed volume for each oxide, which the added thickness mostly repeats.", "note": "This is one small glass. Its step scatters from glass to glass by 0.6 to 1.2 V, depending on the layer, so only the mean of many is a prediction. A state's shares are as the DFT code divides it among the atoms, and another division would give other shares.", "zero_of_the_shifts": "The blank only adds HfO₂ to HfO₂, which should shift nothing, yet its vacuum step lies 0.26 ± 0.05 V from that of the stack with no layer, for an unknown cause. So the zero of these shifts is unsure by about that much, and those from the blank were mostly more negative than the measured ones.", "threshold_shift_of_all_cells_V": {"mean": -0.339, "standard_error": 0.076, "cells": 128, "mean_from_the_stack_with_no_layer": -0.074}, "r2SCAN": {"vacuum_step_hafnia_less_silica_eV": -0.735, "slab_gap_eV": 4.305, "highest_filled_state_shares": {"Si": 0.0, "O": 0.96, "Hf": 0.04, "Y": 0.0, "P": 0.0}, "lowest_empty_state_shares": {"Si": 0.01, "O": 0.41, "Hf": 0.39, "Y": 0.18, "P": 0.01}, "threshold_shift_V": -0.506, "largest_force_left_eV_per_angstrom": 0.087, "dopants": {"P": {"effective_coordination_number": 3.95, "oxygen_bond_angstrom": 1.535, "share_of_its_oxygens_on_Si": 0.12, "share_of_its_oxygens_on_Hf": 0.62}, "Y": {"effective_coordination_number": 5.42, "oxygen_bond_angstrom": 2.27, "share_of_its_oxygens_on_Si": 0.4, "share_of_its_oxygens_on_Hf": 0.67}}, "Si_O_Si_bridges": 42, "oxygens_on_one_Si": 12, "O_O_bonds": 0}, "structure_from_the_learned_potentials": {"cell_angstrom": [10.5, 10.5, 29.0], "elements": "Si Si O O O O Si Si O Si Si Si O O Si O O O O O Si Si Si O Si Si O O Si Si O Si O O O O O Si Si O O O O O O O O O O O Si O Si O O O Si O O O Si O O O O O O O O Si Si O O O O O Hf Hf Hf O O O Hf O O O O O Hf O Hf O Hf O O O O Hf O O Hf O Hf Hf Hf O O Hf Hf O Hf O O O O O Hf O O O O O Hf Hf Hf O Hf O Hf O O O O O O Hf O O O O O Hf O Hf O Y P Y O O O O Y Y O Y O O O O P Y O O O O", "tags": "1110111010001000001010101001111100010000111001100100101001011110011001011121111112121222212121211222122211121122221211122121211222111122222211211111111111111111111111", "positions_angstrom": [[9.429, 9.408, 13.502], [8.151, 1.026, 9.038], [2.063, 5.83, 9.476], [2.651, 1.291, 7.056], [9.289, 1.878, 16.478], [8.108, 8.929, 12.531], [3.308, 9.345, 12.621], [8.625, 1.405, 5.946], [9.769, 7.144, 11.666], [2.862, 2.906, 6.986], [1.826, 6.92, 8.339], [10.411, 3.842, 5.896], [3.193, 9.021, 11.024], [6.499, 3.457, 7.22], [7.624, 4.631, 7.264], [4.256, 3.054, 6.065], [7.015, 5.874, 6.44], [8.949, 10.359, 5.524], [0.54, 4.446, 12.563], [7.37, 8.236, 5.398], [0.139, 0.531, 11.058], [3.783, 0.12, 7.093], [2.434, 4.276, 9.719], [3.461, 9.398, 6.062], [8.267, 7.615, 11.484], [7.291, 8.768, 8.604], [8.755, 1.414, 7.589], [6.725, 1.686, 13.328], [6.503, 5.162, 12.389], [7.726, 3.851, 10.054], [3.402, 4.209, 11.009], [3.503, 4.609, 12.572], [2.096, 7.242, 5.193], [6.136, 8.044, 7.714], [7.091, 1.838, 5.46], [0.364, 1.948, 11.871], [9.135, 4.276, 6.809], [0.604, 6.722, 5.68], [6.324, 7.329, 6.25], [3.176, 3.6, 8.445], [10.219, 8.298, 14.377], [1.448, 0.194, 10.144], [7.396, 2.333, 9.604], [7.843, 4.937, 8.827], [9.776, 2.42, 5.314], [7.65, 8.062, 10.031], [1.596, 8.386, 9.006], [1.421, 3.504, 6.479], [3.222, 7.095, 7.516], [6.52, 4.3, 11.031], [3.409, 7.758, 6.038], [8.639, 8.682, 7.645], [7.342, 2.851, 14.213], [4.869, 7.239, 5.529], [2.376, 8.382, 13.623], [10.0, 7.893, 5.415], [8.78, 8.806, 5.996], [2.703, 5.961, 12.988], [7.026, 10.352, 8.852], [7.23, 6.555, 12.144], [0.11, 3.518, 11.367], [3.364, 3.385, 13.557], [9.086, 3.792, 10.913], [5.224, 0.85, 6.869], [3.758, 9.966, 8.554], [8.539, 10.266, 14.56], [1.022, 3.551, 10.011], [0.204, 5.249, 5.06], [0.657, 6.54, 7.298], [2.531, 9.554, 9.643], [5.748, 2.313, 6.348], [9.333, 0.593, 10.087], [4.957, 5.454, 12.814], [6.466, 9.539, 20.3], [7.852, 2.572, 23.935], [5.457, 6.047, 20.247], [2.463, 5.91, 17.26], [4.962, 4.109, 19.719], [4.333, 7.835, 19.861], [1.0, 4.82, 17.978], [0.242, 0.838, 18.383], [2.602, 6.077, 23.929], [0.275, 7.955, 19.487], [10.294, 2.575, 23.878], [0.955, 2.523, 20.28], [7.854, 6.071, 23.93], [2.596, 9.576, 23.932], [10.248, 7.828, 21.921], [8.999, 7.824, 23.508], [1.492, 6.655, 15.562], [6.412, 9.572, 22.407], [0.883, 6.141, 20.332], [9.0, 0.821, 23.51], [8.989, 6.972, 19.228], [7.525, 4.319, 22.118], [4.01, 9.854, 19.729], [9.089, 3.242, 19.281], [3.746, 0.823, 23.508], [4.998, 0.822, 21.923], [7.527, 0.82, 22.122], [0.229, 4.321, 19.691], [4.999, 7.821, 21.921], [3.746, 7.825, 23.505], [3.748, 4.324, 23.509], [9.52, 1.113, 19.81], [4.768, 8.742, 13.07], [3.099, 10.41, 17.17], [1.162, 6.077, 22.402], [5.677, 8.471, 16.505], [9.213, 9.541, 19.546], [6.412, 6.071, 22.406], [7.526, 7.823, 22.12], [4.998, 4.322, 21.925], [10.25, 0.823, 21.922], [0.557, 8.554, 17.478], [10.295, 6.076, 23.875], [1.633, 8.723, 15.722], [7.601, 8.986, 17.153], [6.33, 2.628, 20.344], [2.276, 7.827, 22.113], [2.277, 0.826, 22.116], [1.23, 9.531, 20.325], [6.411, 2.569, 22.408], [4.016, 7.02, 14.281], [1.16, 9.577, 22.402], [3.714, 4.516, 18.143], [5.49, 0.864, 19.754], [10.29, 9.577, 23.877], [1.163, 2.575, 22.404], [2.601, 2.576, 23.933], [3.903, 2.204, 19.745], [5.652, 7.778, 18.358], [7.776, 1.116, 18.658], [0.908, 0.04, 15.333], [5.037, 9.572, 23.875], [8.999, 4.32, 23.505], [5.043, 2.572, 23.881], [5.045, 6.076, 23.881], [7.848, 9.572, 23.94], [2.277, 4.325, 22.118], [6.24, 4.016, 18.103], [7.841, 2.928, 17.711], [10.249, 4.321, 21.919], [7.652, 8.374, 19.077], [5.206, 10.322, 15.656], [2.272, 0.727, 19.341], [4.254, 0.693, 16.576], [0.617, 6.483, 13.326], [5.981, 7.42, 14.962], [10.416, 10.059, 12.354], [0.707, 3.2, 15.367], [5.21, 1.196, 17.673], [9.56, 10.222, 16.726], [1.946, 1.795, 14.082], [6.782, 2.804, 15.753], [4.84, 3.768, 16.342], [3.123, 0.371, 12.994], [2.772, 7.23, 18.781], [7.055, 4.345, 13.652], [3.643, 8.135, 16.017], [9.74, 3.116, 15.641], [6.461, 10.129, 13.647], [3.917, 5.535, 15.693], [3.718, 1.877, 15.766], [9.063, 4.223, 16.454], [9.006, 2.877, 14.267]]}, "structure_after_r2SCAN": {"cell_angstrom": [10.5, 10.5, 29.0], "elements": "Si Si O O O O Si Si O Si Si Si O O Si O O O O O Si Si Si O Si Si O O Si Si O Si O O O O O Si Si O O O O O O O O O O O Si O Si O O O Si O O O Si O O O O O O O O Si Si O O O O O Hf Hf Hf O O O Hf O O O O O Hf O Hf O Hf O O O O Hf O O Hf O Hf Hf Hf O O Hf Hf O Hf O O O O O Hf O O O O O Hf Hf Hf O Hf O Hf O O O O O O Hf O O O O O Hf O Hf O Y P Y O O O O Y Y O Y O O O O P Y O O O O", "tags": "1110111010001000001010101001111100010000111001100100101001011110011001011121111112121222212121211222122211121122221211122121211222111122222211211111111111111111111111", "positions_angstrom": [[9.498, 9.487, 13.294], [8.13, 1.043, 9.024], [2.074, 5.852, 9.484], [2.651, 1.291, 7.056], [9.337, 2.015, 16.133], [8.198, 8.952, 12.339], [3.327, 9.565, 12.414], [8.625, 1.405, 5.946], [9.873, 7.151, 11.51], [2.862, 2.906, 6.986], [1.826, 6.92, 8.339], [10.411, 3.842, 5.896], [3.062, 9.039, 10.908], [6.499, 3.457, 7.22], [7.624, 4.631, 7.264], [4.256, 3.054, 6.065], [7.015, 5.874, 6.44], [8.949, 10.359, 5.524], [0.657, 4.476, 12.439], [7.37, 8.236, 5.398], [0.177, 0.589, 10.925], [3.783, 0.12, 7.093], [2.392, 4.282, 9.682], [3.461, 9.398, 6.062], [8.361, 7.59, 11.385], [7.291, 8.768, 8.604], [8.755, 1.414, 7.589], [6.835, 1.822, 12.883], [6.476, 5.238, 12.304], [7.712, 3.853, 10.047], [3.332, 4.157, 10.979], [3.506, 4.788, 12.454], [2.096, 7.242, 5.193], [6.136, 8.044, 7.714], [7.091, 1.838, 5.46], [0.39, 1.989, 11.767], [9.135, 4.276, 6.809], [0.604, 6.722, 5.68], [6.324, 7.329, 6.25], [3.176, 3.6, 8.445], [10.24, 8.416, 14.23], [1.43, 0.299, 9.933], [7.372, 2.344, 9.582], [7.843, 4.937, 8.827], [9.776, 2.42, 5.314], [7.637, 7.999, 9.979], [1.536, 8.415, 8.906], [1.421, 3.504, 6.479], [3.222, 7.095, 7.516], [6.497, 4.31, 10.997], [3.409, 7.758, 6.038], [8.639, 8.682, 7.645], [7.348, 2.886, 13.941], [4.869, 7.239, 5.529], [2.469, 8.632, 13.474], [10.0, 7.893, 5.415], [8.78, 8.806, 5.996], [2.691, 6.152, 12.77], [7.026, 10.352, 8.852], [7.414, 6.498, 12.116], [0.108, 3.559, 11.284], [3.508, 3.658, 13.568], [9.059, 3.812, 10.924], [5.224, 0.85, 6.869], [3.758, 9.966, 8.554], [8.6, 10.452, 14.24], [0.949, 3.588, 9.879], [0.204, 5.249, 5.06], [0.657, 6.54, 7.298], [2.464, 9.588, 9.534], [5.748, 2.313, 6.348], [9.312, 0.628, 10.052], [4.938, 5.703, 12.513], [6.491, 9.617, 19.868], [7.922, 2.734, 23.495], [5.653, 6.205, 19.823], [2.598, 6.034, 16.937], [5.068, 4.265, 19.253], [4.482, 8.031, 19.439], [1.077, 4.958, 17.577], [0.292, 0.966, 17.996], [2.672, 6.238, 23.489], [0.34, 8.101, 19.131], [10.364, 2.736, 23.438], [1.035, 2.708, 19.844], [7.924, 6.232, 23.49], [2.666, 9.737, 23.492], [10.318, 7.989, 21.481], [9.069, 7.985, 23.068], [1.661, 6.891, 15.302], [6.482, 9.733, 21.968], [0.985, 6.279, 19.907], [9.07, 0.982, 23.07], [9.098, 7.034, 18.833], [7.595, 4.48, 21.678], [4.066, 10.015, 19.297], [9.134, 3.322, 18.899], [3.816, 0.985, 23.068], [5.068, 0.984, 21.483], [7.597, 0.981, 21.682], [0.245, 4.482, 19.258], [5.069, 7.983, 21.481], [3.816, 7.986, 23.065], [3.818, 4.486, 23.07], [9.585, 1.223, 19.426], [4.822, 8.986, 12.742], [3.141, 10.504, 16.736], [1.233, 6.238, 21.962], [5.864, 8.629, 16.099], [9.257, 9.632, 19.195], [6.482, 6.232, 21.967], [7.596, 7.985, 21.68], [5.068, 4.484, 21.485], [10.32, 0.985, 21.482], [0.638, 8.746, 17.17], [10.365, 6.237, 23.435], [1.833, 8.976, 15.533], [7.763, 9.07, 16.796], [6.43, 2.796, 19.878], [2.346, 7.989, 21.674], [2.347, 0.988, 21.676], [1.292, 9.714, 19.909], [6.481, 2.731, 21.968], [4.079, 7.241, 13.991], [1.23, 9.738, 21.963], [3.805, 4.591, 17.69], [5.58, 0.989, 19.345], [10.36, 9.738, 23.437], [1.233, 2.737, 21.965], [2.671, 2.737, 23.494], [4.012, 2.356, 19.296], [5.764, 7.896, 17.921], [7.813, 1.169, 18.312], [1.016, 0.231, 15.006], [5.107, 9.733, 23.435], [9.069, 4.482, 23.065], [5.113, 2.733, 23.442], [5.115, 6.237, 23.441], [7.918, 9.734, 23.5], [2.347, 4.487, 21.678], [6.291, 4.179, 17.612], [7.833, 2.983, 17.386], [10.319, 4.483, 21.48], [7.743, 8.42, 18.703], [5.266, 10.46, 15.214], [2.343, 0.916, 18.942], [4.332, 0.78, 16.182], [0.627, 6.545, 13.255], [6.095, 7.592, 14.543], [10.528, 10.05, 12.153], [0.693, 3.414, 15.07], [5.3, 1.166, 17.297], [9.628, 10.335, 16.365], [1.979, 1.991, 13.854], [6.815, 2.644, 15.456], [4.926, 3.925, 15.79], [3.126, 0.611, 12.667], [2.911, 7.364, 18.419], [6.757, 4.397, 13.659], [3.832, 8.309, 15.746], [9.73, 3.283, 15.338], [6.546, 10.28, 13.243], [4.045, 5.764, 15.359], [3.78, 1.999, 15.461], [9.013, 4.362, 16.146], [8.993, 3.097, 13.945]]}, "run_times": ["melt and quench of 2 cells with the learned potential PET-MAD, 64 runs (166 atoms): 2,109 to 5,119 s each on 4 vCPUs (AMD EPYC, Intel Xeon).", "r²SCAN relaxation, 128 runs (166 atoms): 110 to 1,414 s each on 16 vCPUs (AMD EPYC, Intel Xeon).", "HSE06 single point, 4 runs (166 atoms): 738 to 1,141 s each on 16 vCPUs (Intel Xeon)."]}